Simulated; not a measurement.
{"formula": "NaTl3U2S6", "space_group": "C2/m", "property": "orbital make-up of the electronic states", "method": {"name": "r²SCAN+rVV10, with Löwdin's projections of the states", "program": "our DFT code", "known_error": "In our tests on 61 crystals, our DFT code and VASP agreed within 0.05 eV on a centre and 1 point on a share nine times in ten, but another choice of orbitals often changes a share by 10 to 60% of itself, and typically moves a centre by 0.1 eV, or by 0.3 for an early metal's d and 0.7 for a metal's p."}, "notes": ["Our DFT code projects the states on free atoms' orbitals, made orthogonal by Löwdin's method, and our own script averages over energy, so counts and shares are approximate.", "A shell's centre is the mean energy of the middle 80% of its filled states, over all its element's atoms, and its marks are the means around their 10% and 90% points. Its count includes its share of the bonds, so a formally empty shell has one too.", "Energies are from the Fermi level, and states are counted down to −12 eV, or −17 for Tl 6s, Tl 6p, U 6d and S 3p. A shell may have gaps between its marks, so its centre is a mean and needn't be a level. Weight in a distant band can pull a mark far out, and the centre too.", "In reality the 5f states of U are much changed by spin–orbit coupling and by correlation, which are left out, so their figures are only a rough guide.", "Densities of states are of both spins, and are converged to about 5%, except beside narrow peaks and in dips. Those at the Fermi level are averaged over about 0.1 eV, so beside a steep edge they take in its tail.", "The rest of the states lies in shells that aren't named, such as most elements' outer s, or in no orbital, as between the atoms. Most metals' empty p shells aren't projected on, so their neighbours' counts and shares take in part of that weight.", "The d shell of U is wide enough to take in part of the neighbours' states, so its weight in the filled states and at the Fermi level can be too high.", "These states are calculated without spin–orbit coupling, which would split Tl 6p.", "The remaining notes are on the crystal's structure and ground state.", "A partly filled 5f shell has several states in r²SCAN, and a calculation can end in one that is up to 0.1 eV per atom above the lowest, with another gap and another ranking of the magnetic orders.", "The ground state's moments on uranium are the spins alone, without the orbital moments that spin–orbit coupling brings. The real moments on uranium, and their order, may be quite different, or they may vanish.", "r²SCAN puts the filled 5f levels of uranium too high and the empty ones too low, which can close a gap, and then makes its magnetic order unreliable.", "r²SCAN+rVV10 can give a metal moments that are too large, or that the real one lacks, and can choose the wrong order."], "caution": "The crystal's structure or ground state is in some doubt; see the notes after the results.", "values": {"filled_shells": {"Tl 6s": {"electrons_per_atom": 1.9, "centre_eV": -5.25, "lower_mark_eV": -6.8, "upper_mark_eV": -1.9}, "Tl 6p": {"electrons_per_atom": 0.9, "centre_eV": null, "lower_mark_eV": null, "upper_mark_eV": -2.5}, "U 6d": {"electrons_per_atom": 2.4, "centre_eV": null, "lower_mark_eV": null, "upper_mark_eV": -2.3}, "U 5f": {"electrons_per_atom": 2.9, "centre_eV": -1.3, "lower_mark_eV": -3.2, "upper_mark_eV": -0.4}, "S 3p": {"electrons_per_atom": 4.5, "centre_eV": -3.22, "lower_mark_eV": -5.0, "upper_mark_eV": -1.9}}, "states_at_the_fermi_level_per_eV_per_atom": 0.33, "shares_at_the_fermi_level_percent": {"U 5f": 82, "S 3p": 7, "U 6d": 5, "Tl 6p": 2, "the rest": 3}, "states_at_the_fermi_level_per_eV_per_atom_of_its_element": {"Tl 6s": 0.003, "Tl 6p": 0.025, "U 6d": 0.11, "U 5f": 1.61, "S 3p": 0.047}}, "structure": {"cell": {"a": 18.866, "b": 4.073, "c": 8.701, "beta": 109.63}, "sites": [["Na", "2a", 0, 0, 0], ["Tl", "2c", 0, 0, 0.5], ["Tl", "4i", 0.3463, 0, 0.1734], ["U", "4i", 0.335, 0, 0.6813], ["S", "4i", 0.1691, 0, 0.1141], ["S", "4i", 0.1797, 0, 0.5449], ["S", "4i", 0.4778, 0, 0.7571]], "relaxed_in": "r²SCAN+rVV10", "starting_structure": "a calculated one from the Alexandria database"}, "ground_state": {"method": "r²SCAN+rVV10", "program": "our DFT code", "energy_above_hull_meV_per_atom": 38, "magnetic_order": "ferromagnetic", "kind_of_order_is_decided_in_this_method": false}, "notes_on_the_results": {"notes": ["Part of Tl 6p lies far down, among the s bands, which pull its lower mark down to −12.8 eV, and can pull its centre too, which comes out at −5.23 eV, so neither is given as a value.", "Part of U 6d lies far down, among the s bands, which pull its lower mark down to −13.2 eV, and can pull its centre too, which comes out at −5.23 eV, so neither is given as a value.", "Within 1.5 eV of the Fermi level the density of states, per eV and atom and averaged over about 0.1 eV, is highest (1.79) at +1.30 eV. Unaveraged, it is under 0.002, as in a gap or a very light band, from about −1.18 to −0.98 eV.", "The remaining notes are on the crystal's structure and ground state.", "The magnetic order is undecided, since the lowest states are too close to rank with confidence.", "Spin–orbit coupling takes the ground state's density of states at the Fermi level from 0.33 to 0.48 per eV per atom."]}, "run_times": {"this_property": ["Our DFT code, r²SCAN+rVV10 single point with density of states (12 atoms, 405 k-points, 2,312-point k-mesh for the density of states, spin-polarised): 5.6 min on 16 vCPUs (Intel Xeon)."]}}